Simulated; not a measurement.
{"property": "binding of a point defect to a dislocation", "host": "AlAs", "host_structure": "zinc-blende", "dislocation": "perfect 60° dislocation", "burgers_vector": "1/2⟨110⟩, 4.02 Å long", "line": "⟨110⟩", "glide_plane": "{111}", "core": "Al core", "form": "glide set, with a 5/7 ring and a single period (rings as seen along the line)", "defect": "Al vacancy", "series": ["Substitutes for Al, and its vacancy, at the perfect 60° dislocation (Al core) in AlAs, by defect", "Al vacancy at the dislocations of AlAs, by dislocation"], "definition": "The defect's energy in the perfect crystal less that at its best place found at the core, each over the same cell without it, so that a positive value means attraction. The defect is defined by the atoms added and removed, and may take any shape. The main value has the Fermi level at the middle of each method's own gap, and on each side the charge that HSE06 makes stable there, among those found. The cores' own bands keep their filling.", "cell": "A periodic cell of 576 atoms, 16.1 Å long along the line, has two straight dislocations of opposite sign. Each lies 20 Å from the nearest other, and the cell was strained to cancel its mean stress, except along the line. They were begun undissociated, and the cell is too small for widely split partials. The two cores are chemically unlike, and can carry opposite charges, which shifts each one's electrostatic potential. One dislocation takes the defect.", "method": "Plane-wave PAW DFT in our DFT code, at 0 K, with no vibrations or spin–orbit coupling. Every run has a cutoff of 330 eV (the middle of its fade, and below the program's default for many elements), with our DFT code's larger frozen core for As, and Gaussian smearing of 0.01 eV. r²SCAN relaxed the structures, at its own lattice. The values in HSE06 and a dielectric-dependent r²SCAN hybrid (12.1% exact exchange, which is 1/ε∞ in r²SCAN) are single points on those. Each supercell's energy follows our DFT code's search for lower electronic states, magnetic ones included. The reference is a perfect supercell of 576 atoms with the same length along the line. Forces are under 0.02 eV/Å, at the k-point (¼, ¼, ¼). Charged cells have Kumagai and Oba's correction, with r²SCAN's static permittivity (a mean of 10.3), and the two cells are aligned by the potential at the atoms farthest from the cores. A charge counts only where our own test finds its carriers bound to the defect, and not spread through the cell or along a core. A carrier that only a hybrid's own relaxation would trap is missed.", "search": "At the core the learned potential PET-MAD made 56 relaxations, from unlike sites and from random leaps. At each charge of the main search another learned potential relaxed 36 starts. In 132 more in all, a neighbour had filled the vacancy. DFT relaxed 34 structures: the lowest of those and some sites picked for their strain or bonding, and at other charges its own lowest and some with a bond opened. The perfect crystal was searched likewise, with 21 in DFT.", "known_errors": "This kind of calculation missed its small check against measurements. In Si, r²SCAN binds neutral O 44% and neutral B 90% more strongly than measured, and neutral Au 53% more weakly, though measurements average over sites. A weaker check of sites, mostly against images of nitride alloys, passed with 9 of 10: in eight cases in GaN, AlN and diamond (four from one experiment) r²SCAN puts the solute on the observed side of the core, as its size alone would, and in GaN it picks the dislocation that gathers more Al, but not the one that gathers more Mg. Binding energies in other hosts, and the charge levels, are unchecked. In 15 repeats, a cell with 1.8 times the atoms changed r²SCAN's binding by 0.025 eV (3%) on average, and by up to 0.08 eV (20%) for a charged dopant in GaAs. In 5, a longer line changed it by 0.016 eV (1%) on average. In 29 random cases, two searches from different seeds, one twice as wide and neither with exchanges of atoms, gave main values within 0.05 eV in 25. For a vacancy and an interstitial in SiC they differed by 0.6 and 0.7 eV (19 and 66%). In 6 cases the energy at some charge differed by over 0.1 eV, so the other charges and the levels are less sure. On 67 bindings in 14 semiconductors, r²SCAN in VASP differed by 0.024 eV (2%) on average, and at most by 0.18 eV (43%), for Cu in InP. That leaves out five in which VASP ended in another spin state, and those in which it gave no value. In 58 tests of r²SCAN, PBEsol and RPBE on small cells, these settings gave forces within 0.5% of those at 600 eV with the default cores.", "doubts": ["A charged defect's binding here includes the electrostatic potential of a charged line, which depends on the distance to the other core, and in a real crystal on its screening."], "charge": {"at_the_core": -1, "in_the_perfect_crystal": -2}, "binding_energy_eV": {"r²SCAN": 3.36, "HSE06": 3.54, "dielectric-dependent r²SCAN hybrid": 3.51}, "agreement": "All find attraction. They span 0.18 eV, or 5% of their mean size.", "by_charge": {"+3": {"r²SCAN at the core": "changes the other dislocation's bonds, probably by passing carriers to it", "r²SCAN in the perfect crystal": "1 As at 2.28 Å from the defect's middle, 0.0 μB"}, "+2": {"r²SCAN at the core": "not calculated", "r²SCAN in the perfect crystal": "1 As + 3 Al at 2.29–2.66 Å from the defect's middle, 1.0 μB"}, "+1": {"r²SCAN at the core": "2 As at 1.85–1.95 Å from the defect's middle, 0.0 μB, but not stable while the clean core is neutral, so the core itself may hold these carriers", "r²SCAN in the perfect crystal": "3 Al + 1 As at 2.18–2.37 Å from the defect's middle, 0.0 μB"}, "0": {"r²SCAN at the core": "2 As at 2.04–2.17 Å from the defect's middle, 1.0 μB", "r²SCAN in the perfect crystal": "4 As at 2.41–2.43 Å from the defect's middle, 3.0 μB", "binding_eV": {"r²SCAN": 3.39, "HSE06": 3.52}}, "−1": {"r²SCAN at the core": "2 As at 1.97–2.21 Å from the defect's middle, 0.0 μB", "r²SCAN in the perfect crystal": "4 As at 2.22–2.51 Å from the defect's middle, 2.0 μB", "binding_eV": {"r²SCAN": 3.42, "HSE06": 3.55}}, "−2": {"r²SCAN at the core": "2 As at 1.97–2.18 Å from the defect's middle, 1.0 μB", "r²SCAN in the perfect crystal": "4 As at 2.24–2.47 Å from the defect's middle, 1.0 μB", "binding_eV": {"r²SCAN": 2.76, "HSE06": 2.82}}, "−3": {"r²SCAN at the core": "2 As + 1 Al at 2.04–2.30 Å from the defect's middle, 0.0 μB", "r²SCAN in the perfect crystal": "4 As at 2.24 Å from the defect's middle, 0.0 μB", "binding_eV": {"r²SCAN": 2.52, "HSE06": 2.57}}}, "charge_levels": {"about": "Transitions between the charges that count, in eV above the perfect crystal's valence edge, so with no shallow, hydrogen-like ones. HSE06 has only the charges that r²SCAN makes stable, or nearly so, in or near its gap, at the core or in the crystal. The core's are given only within the window in which the clean core stays neutral, as judged by the clean array's bands and by opening or forming a bond to trap two carriers, with like trials of one.", "r²SCAN": {"crystal's_gap": 1.81, "in_the_perfect_crystal": {"+3/+1": 0.27, "+1/0": 0.34, "0/−1": 0.56, "−1/−2": 0.85, "−2/−3": 1.19}, "window": [0.4, 1.21], "at_the_core": {"0/−1": 0.53}, "binding_eV_with_the_Fermi_level_at_the_window's_ends": [3.39, 3.04]}, "HSE06": {"crystal's_gap": 2.09, "in_the_perfect_crystal": {"+3/+1": 0.5, "+1/−1": 0.79, "−1/−2": 1.03, "−2/−3": 1.37}, "window": [0.43, 1.48], "at_the_core": {"0/−1": 0.7}, "binding_eV_with_the_Fermi_level_at_the_window's_ends": [2.96, 3.0]}}, "by_place": {"about": "r²SCAN's binding at each unlike place that it relaxed, with the charge −3 there and in the perfect crystal. A vacancy that hopped has no volume here.", "columns": ["x from the core's middle (Å)", "y", "the clean site's volume (% over the crystal's)", "nearest atoms", "binding (eV)"], "rows": [[-0.2, 1.0, 18.6, "2 As + 1 Al at 2.04–2.30 Å from the defect's middle", 2.52], [-1.6, 0.2, 18.6, "1 As + 1 Al at 1.43–1.68 Å from the defect's middle", 2.34], [-0.8, 0.7, null, "1 Al + 1 As at 0.64–1.93 Å from the defect's middle", 2.24], [-0.2, 1.0, null, "2 As at 1.98–2.17 Å from the defect's middle", 2.05], [-0.2, 1.0, 18.6, "2 As at 1.97–2.17 Å from the defect's middle", 2.05], [2.0, 0.8, 0.7, "3 As at 2.19–2.29 Å from the defect's middle", 1.62], [-9.5, -9.4, 0.1, "4 As at 2.23–2.26 Å from the defect's middle", -0.04, "between the dislocations"]]}, "structures_in_r²SCAN": {"about": "Of the main states. Atoms are given in Å from the middle of the defect, with z along the line, and at the core y normal to {111}. The crystal's nearest neighbours are 2.46 Å apart.", "clean_core": {"period_ang": 4.02, "in_8.03_ang_of_line": {"rings_of_3_4_5_or_7_atoms": {"5": 2, "7": 6}, "atoms_without_their_four_usual_neighbours": {"Al bonded to 1 Al and 2 As": 2, "Al bonded to 1 Al and 3 As": 2}}, "shortest_and_longest_bonds_ang": {"Al–As": [2.38, 2.64], "Al–Al": [2.53, 2.53]}, "least_and_greatest_bond_angle_deg": [92, 141]}, "at_the_core": {"ang_from_the_core's_middle": 1.0, "side": "the extra half-plane's (compressed)", "nearest_atoms": "2 As at 1.97–2.21 Å from the defect's middle", "moment_added_to_the_cell_muB": 0.0, "charge_correction_eV": 0.07, "atoms": ["As -1.61 -1.11 -0.16", "As -0.30 1.87 -1.14", "Al 2.74 -0.14 0.68", "Al -1.43 2.76 0.92", "Al -0.12 0.25 -3.35", "Al -3.11 -0.49 1.62", "Al 1.83 2.97 -1.20", "As -0.36 2.15 3.04", "As 2.89 2.23 0.88", "Al -1.32 -3.53 0.11", "As 3.28 -1.29 -1.35", "Al -3.11 -0.46 -2.09", "Al 2.34 -0.20 -3.31", "Al -0.04 0.01 4.09", "As -3.65 1.93 1.35", "As 3.22 -1.27 2.72"]}, "in_the_perfect_crystal": {"nearest_atoms": "4 As at 2.24–2.47 Å from the defect's middle", "ang_off_its_site": 0.0, "host_atoms_that_moved_over_0.3_bonds": 0, "moment_added_to_the_cell_muB": 1.0, "charge_correction_eV": 0.29, "atoms": ["As 0.03 2.23 0.04", "As -2.10 -0.77 0.04", "As 1.08 -0.77 -1.81", "As 1.16 -0.82 2.02", "Al -1.08 3.21 -1.88", "Al -3.39 -0.05 -1.88", "Al 0.07 -0.05 -3.89", "Al -1.10 3.26 1.91", "Al -3.44 -0.05 1.91", "Al 2.20 3.26 -0.01", "Al -2.34 -3.16 -0.01", "Al 3.37 -0.04 -2.04", "Al 1.16 -3.16 -2.04", "Al 3.45 0.02 1.96", "Al 1.13 -3.27 1.96", "Al -0.03 0.02 3.99"]}}, "run_times": ["r²SCAN relaxation of the host alone in the dipole's cell, with a search for lower electronic states, in our DFT code (576 atoms): 31 s on one H100.", "a search of a defect's sites and shapes, with the learned potential PET-MAD, 2 runs (576 atoms): 143 to 429 s each on 16 vCPUs (AMD EPYC 9755, Intel Xeon).", "r²SCAN relaxation of the defect in the dipole's cell, with a search for lower electronic states, in our DFT code, 34 runs (575 atoms): 29 to 232 s each on one H100.", "relaxations with a learned potential, and not DFT, 24 runs (575 atoms): 4 to 11 s each on one shared H100.", "HSE06 single point of the defect in the dipole's cell, with a search for lower electronic states, in our DFT code, 5 runs (575 atoms): 49 to 52 s each on one H100.", "HSE06 single point of the host alone in the dipole's cell, with a search for lower electronic states, in our DFT code (576 atoms): 49 s on one H100.", "r²SCAN relaxation of carriers that the clean core traps, in the dipole's cell, with a search for lower electronic states, in our DFT code, 6 runs (576 atoms): 59 to 169 s each on one H100.", "HSE06 single point of carriers that the clean core traps, in the dipole's cell, with a search for lower electronic states, in our DFT code, 3 runs (576 atoms): 52 to 53 s each on one H100.", "r²SCAN relaxation of the host after the guest has left, in the dipole's cell, with a search for lower electronic states, in our DFT code, 2 runs (576 atoms): 34 s each on one H100.", "dielectric-dependent r²SCAN hybrid single point of the defect in the dipole's cell, with a search for lower electronic states, in our DFT code (575 atoms): 68 s on one H100.", "dielectric-dependent r²SCAN hybrid single point of the host alone in the dipole's cell, with a search for lower electronic states, in our DFT code (576 atoms): 70 s on one H100.", "r²SCAN relaxation of the host alone in the perfect supercell, with a search for lower electronic states, in our DFT code (576 atoms): 24 s on one H100.", "r²SCAN relaxation of the defect in the perfect supercell, with a search for lower electronic states, in our DFT code, 21 runs (575 atoms): 27 to 171 s each on one H100.", "HSE06 single point of the defect in the perfect supercell, with a search for lower electronic states, in our DFT code, 7 runs (575 atoms): 46 to 97 s each on one H100.", "HSE06 single point of the host alone in the perfect supercell, with a search for lower electronic states, in our DFT code (576 atoms): 50 s on one H100.", "dielectric-dependent r²SCAN hybrid single point of the defect in the perfect supercell, with a search for lower electronic states, in our DFT code (575 atoms): 65 s on one H100.", "dielectric-dependent r²SCAN hybrid single point of the host alone in the perfect supercell, with a search for lower electronic states, in our DFT code (576 atoms): 72 s on one H100."]}